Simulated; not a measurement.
{"what": "The passage of one Kr atom from the gas through monolayer h-BN with a 13-atom hole (the three rings about one B) whose 9 rim atoms each carry one H.", "series": ["Gases through monolayer h-BN with a 13-atom hole (the three rings about one B) whose 9 rim atoms each carry one H (the gas changes)", "Kr through openings in monolayer h-BN (the opening changes)"], "method": "Plane-wave PAW DFT in VASP 6.6.1, with Gaussian smearing of 0.01 eV, and a correction of the energy for the cell's dipole. Structures, and every value that names no other method, are from r²SCAN+rVV10 on Γ alone, at its own lattice constant. Structures, paths and vibrations are on quicker settings (450 eV, coarser grids and softer datasets), and the values under energies are single points at 500 eV. At each minimum and top the next lower total moment was tried too. So was the next higher, if the free guest and the empty sheet have that much, if moments were opposed, or if the gap for turning a spin was under 1.2 eV. Where a low-lying state had two or more unpaired electrons on separate atoms, one start with those opposed was tried as well. The values of HSE06+D3(BJ), rev-vdW-DF2, RPBE+D3(0) are single points at those structures, from r²SCAN+rVV10's lowest spin state and any of another total within 0.4 eV, and not their own minima or saddles. D3 is added by the library dftd3, with no three-body term. The periodic cell is neutral, with one guest, and the sheet free-standing, with no substrate or field. Spin is collinear, with no spin–orbit coupling. Energies are static, with no zero-point or thermal terms, except where they say so.", "search": "The learned potential PET-MAD-S 1.6 proposed the structures. It relaxed the gas from 36 random places and turns within the sheet, each at a fixed height and within 4.0 Å of the defect's middle, and from ten above it. From 1 of the lowest of those in which the gas and the sheet stayed whole, it pulled the gas out to both sides, which gave 1 whole way through. r²SCAN+rVV10 followed the lowest from end to end, by our own optimiser: each image was relaxed across the path, with a spring to its proposed place, and the saddles of any highest humps were then converged with no spring. A saddle's order was tested only in the gas's own vibrations. Minima were relaxed in r²SCAN+rVV10 with every atom free and the cell fixed. No way was tried on which the gas comes out in pieces or changes atoms with the sheet, and reactions weren't searched for, so a lower route or minimum may exist.", "lab_check": "This kind missed four of its five marks against measurements, in r²SCAN+rVV10, one of them only for want of two rates. The barriers out of bilayer silica's cage for Ar, Kr and Xe are 1% under, 11% over and 22% over those that we infer from release temperatures on Ru (Zhong et al., Adv. Funct. Mater. 29, 1806583), so their rise from Ar to Xe is 57% too steep. Ten wells on graphene are 19% deeper in all than values scaled from graphite's, and neon's twice as deep. Three wells' heights are within 4%. Of twelve measured limits on rates through perfect sheets, ten are met, and for two we have no rate. We found no measured barrier for a known vacancy, boundary or hole, so those are unchecked.", "known_errors": "The search can miss a lower path or minimum. Eight random cases were searched again, harder and from another seed: seven gave the same within 2 meV, and one a top 16% higher. In cells 1.8 times as large, three cases on graphene and h-BN had tops and wells within 7%. The other functionals are at the main one's lattice constant, so part of their spread is strain. In graphene and h-BN, RPBE gains about 0.8 eV for each Å by which the sheet's bonds lengthen in all, which can be most of a low barrier, and rev-vdW-DF2 a third of that. On the chalcogenides that turns the relaxations' noise into up to 0.01 eV, or all of helium's well. ", "definitions": "Energies count from the free, relaxed gas and the empty sheet, unless they say otherwise. The path runs from above the sheet to below it. A height is that of the gas's centre of mass over the sheet's middle plane, as that lies about the opening. A well is a minimum in which the gas is whole, and none of its atoms lies within 1.2 times their covalent radii's sum of one of the sheet's. A minimum that fails that test counts as bonded, but for a noble gas's. The energy that is simply called the well's is that of the lowest before the path's first hump, or where the faces are alike, of any deeper one after its last, whose mirror image would come first. One within the opening is any between the first and last humps, and can lie outside the sheet. The contacts are the shortest, and the tightest for the atoms' covalent radii, and needn't be whole shells. An element's widening is the mean move, away from the gas and within the sheet's plane, of its atom that is nearest to the gas and any up to 0.3 Å further.", "empty_sheet": {"cell": "B41N42H9", "lattice_constant_A": 2.498, "faces_are_alike": true, "widest_straight_channel_radius_to_the_nuclei_A": 2.93, "buckling_A": 0.76, "cell_moment_muB": 0, "gap_between_the_cells_levels_at_Γ_eV": {"r²SCAN+rVV10": 5.05, "HSE06+D3(BJ)": 5.57}, "about": "This is the lowest form that was found from starts near the plain cut. One whose atoms have hopped to other sites could be lower.", "largest_move_as_the_opening_relaxed_A": 0.74}, "free_gas": {"moment_muB": 0}, "outcome": "In r²SCAN+rVV10 the path's images show no hump of over 0.02 eV, so no saddle was climbed. At the sheet's middle they still lie 0.02 eV over the relaxed well, on the quicker settings, so a gas that has settled there may meet a barrier of about that size.", "energies": {"well_over_the_free_gas_eV": {"r²SCAN+rVV10": -0.176, "HSE06+D3(BJ)": -0.183, "rev-vdW-DF2": -0.143, "RPBE+D3(0)": -0.161}}, "agreement": {"well_over_the_free_gas": "The 4 functionals span 0.040 eV (23% of r²SCAN+rVV10's value), and agree on the sign."}, "well": {"height_A": 1.13, "from_the_axis_A": 0.14, "closest_contacts_A": ["Kr to H 3.12", "Kr to H 3.13", "Kr to H 3.16", "Kr to H 3.18", "Kr to H 3.18", "Kr to H 3.20"], "bader_charge_e": 0.01, "largest_move_of_a_sheet_atom_A": 0.09, "cell_moment_muB": 0, "gap_between_the_cells_levels_at_Γ_eV": {"r²SCAN+rVV10": 5.05, "HSE06+D3(BJ)": 5.67}}, "path": {"about": "In r²SCAN+rVV10 on the quicker settings, with the smearing's entropy. Here energies count from the first image, in which the gas is already near the sheet, at about -0.05 eV from the free gas. The images include the saddles that were climbed. The others are only roughly relaxed, on springs, and can lie a few per cent over those. Of two humps that mirror each other only one was climbed.", "images_height_A": [3.44, 2.91, 2.38, 1.84, 1.31, 0.79, 0.26, -0.27, -0.78, -1.32, -1.84, -2.37, -2.9, -3.44], "images_eV": [0.0, -0.03, -0.06, -0.1, -0.12, -0.12, -0.1, -0.1, -0.12, -0.12, -0.1, -0.06, -0.03, 0.0]}, "structures": {"about": "Cartesian positions in Å, from r²SCAN+rVV10, of the guest and then of 30 of the sheet's atoms about its way.", "cell": [[14.99, 8.654, 0.0], [-14.99, 8.654, 0.0], [0.0, 0.0, 14.0]], "empty": ["B 3.76 -2.17 0.02", "N 3.79 -0.75 -0.03", "B 5.00 0.00 -0.08", "B -3.77 2.18 -0.01", "N -3.75 3.60 -0.10", "B -2.50 4.33 -0.18", "N -1.25 3.66 -0.31", "B 0.00 4.35 -0.30", "N 1.25 3.67 -0.37", "B 3.78 2.18 -0.23", "N 5.00 1.45 -0.14", "B 2.50 4.34 -0.27", "N 3.76 3.61 -0.23", "B -2.51 -4.33 0.29", "B 0.00 -4.37 0.26", "B 2.50 -4.33 0.11", "N 2.54 -2.91 0.09", "B -3.77 -2.17 0.31", "N -2.55 -2.91 0.39", "B -5.00 0.00 0.18", "N -3.80 -0.75 0.32", "H -1.68 -2.41 0.45", "H -2.93 -0.25 0.37", "H -2.74 1.58 -0.01", "H -1.25 2.66 -0.36", "H 1.25 2.66 -0.43", "H 2.75 1.58 -0.31", "H 2.92 -0.24 -0.04", "H 1.67 -2.40 0.10", "H 0.00 -3.17 0.36"], "well": ["Kr 0.07 0.12 1.13", "B 3.76 -2.17 -0.04", "N 3.79 -0.75 -0.10", "B 5.00 0.00 -0.12", "B -3.77 2.18 0.01", "N -3.75 3.60 -0.06", "B -2.50 4.33 -0.14", "N -1.25 3.66 -0.25", "B 0.00 4.35 -0.24", "N 1.25 3.66 -0.31", "B 3.78 2.18 -0.24", "N 5.00 1.45 -0.16", "B 2.50 4.33 -0.23", "N 3.76 3.61 -0.21", "B -2.50 -4.33 0.26", "B 0.00 -4.36 0.22", "B 2.50 -4.33 0.06", "N 2.54 -2.91 0.01", "B -3.77 -2.17 0.29", "N -2.55 -2.91 0.35", "B -5.00 0.00 0.17", "N -3.79 -0.75 0.30", "H -1.68 -2.41 0.41", "H -2.92 -0.25 0.34", "H -2.74 1.58 0.02", "H -1.25 2.65 -0.29", "H 1.25 2.66 -0.37", "H 2.75 1.58 -0.34", "H 2.92 -0.24 -0.12", "H 1.67 -2.40 0.02", "H 0.00 -3.17 0.29"]}, "run_times": ["r²SCAN+rVV10 relaxations of the perfect sheet's unit in VASP, at eight lattice constants (2 atoms): 412 s on 8 vCPUs (AMD EPYC).", "starting structures, relaxed by the learned potential PET-MAD-S 1.6, 2 runs (92 atoms): 110 to 411 s each on 4 vCPUs (AMD EPYC).", "r²SCAN+rVV10 relaxation in VASP, with any trials of other spin states, 6 runs (92 to 93 atoms): 439 to 10,265 s each on 16 vCPUs (AMD EPYC, Intel Xeon).", "a search for resting places and paths, by the learned potential PET-MAD-S 1.6 (93 atoms): 205 s on 8 vCPUs (AMD EPYC).", "r²SCAN+rVV10 relaxation of one image across its path, in VASP, 14 runs (93 atoms): 151 to 598 s each on 16 vCPUs (AMD EPYC, Intel Xeon).", "single points in VASP, with any trials of other spin states, by r²SCAN+rVV10, rev-vdW-DF2, RPBE+D3(0), 2 runs (92 to 93 atoms): 737 to 786 s each on 16 vCPUs (AMD EPYC, Intel Xeon).", "single points in VASP, with any trials of other spin states, by r²SCAN+rVV10, HSE06+D3(BJ), 2 runs (92 to 93 atoms): 539 to 653 s each on 32 vCPUs (AMD EPYC).", "single points in VASP, with any trials of other spin states, by r²SCAN+rVV10, rev-vdW-DF2, RPBE+D3(0) (1 atoms): 149 s on 8 vCPUs (AMD EPYC).", "single points in VASP, with any trials of other spin states, by r²SCAN+rVV10, HSE06+D3(BJ) (1 atoms): 102 s on 8 vCPUs (AMD EPYC).", "single points in VASP, with any trials of other spin states, by r²SCAN+rVV10 (1 atoms): 73 s on 8 vCPUs (AMD EPYC)."]}